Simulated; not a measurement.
{"fragment": "O", "formula": "O", "covered_by": "CO*, 12 in the cell, or 9.7 a nm²", "face": "tetragonal MoSi₂(112)", "about": "Part of a network of reactions for the thermal atomic layer deposition of MoSi2 on itself. The slab was cut from the crystal at rev-vdW-DF2's lattice (a = 3.215, c = 7.867 Å), and is 8.3 Å thick, with its lowest 57% of atoms held and Si outermost. In rev-vdW-DF2 it had the lowest surface energy of 19 endings of 9 low-index faces that aren't polar, each in its smallest cell, at chemical potentials midway between those of the film's equilibria with its two neighbouring solids. In rev-vdW-DF2's tests of this slab with Cl, CO and an adatom, a finer k-mesh than the energies' moved an energy of adsorption by up to 0.02 eV (1.8%), a wider cell (where the site was the same) by 0.03 eV (2.3%), and more held layers by 0.09 eV (7.4%), where the percentages are of those energies' mean size. Its outer atoms shift off their symmetric places, in patterns that lie within 0.02 eV a cell of one another. The film is taken to be this form of the crystal, though it may grow in another, or be amorphous.", "method": "Plane-wave PAW DFT in our DFT code. rev-vdW-DF2 made the structures and vibrations, from starts that learned potentials proposed, and r²SCAN+rVV10, optB88-vdW and RPBE are single points on those structures. optB88-vdW is close kin to rev-vdW-DF2, so their agreement shows little. RPBE has no dispersion, so it binds large fragments too weakly, to the slab and to each other. A star marks what is adsorbed. Energies are electronic, with no zero-point energy unless they say so. PET-MAD ran with D3 dispersion. The slab is Mo24Si60, with its lowest 48 atoms held, in a cell of 1.24 nm² by 25 Å, with a dipole correction. Its k-mesh is 2×2 shifted for structures and 3×3 for energies, which are extrapolated from a Gaussian smearing of 0.2 eV. Each energy had a search for lower electronic states. rev-vdW-DF2's also tested for a magnet, and the other methods have spin only where it found one. In a bond or a structure the slab's atoms are marked (s) and the layer's (l), and z is from the slab's highest atom under the layer alone. Atoms count as bonded within 1.22 times the sum of their covalent radii plus 0.1 Å, and hollows of different stacking aren't told apart. Wavenumbers are with the slab held still, so by the reduced mass the stretch of a bond to one of its atoms is too low, by up to about half where that atom is much the lighter. The layer is held still too, so the stretch of a heavy atom's bond to one of its light atoms can be several times too low. The layer's copies are spectators, and whatever the equation names is added to them. Every structure has that same count, which stay whole on the slab but are arranged anew, and its energy is taken against the layer alone, as its own search arranged it, which needn't be the lowest way. What is added can squeeze the spectators into the rest of a small cell, which can cost more than on a wide face at this coverage. Only a metal atom that is added, bare or in a complex, may bond to spectators, and not if one of its ligands is their like. Any other bond to one counts as another species, and so as another step. Whether such a layer would form, or last at a process's temperature, isn't tested here.", "the_layer_alone_in_rev-vdW-DF2": {"copies_by_their_bonds": {"C to 2 Si": 5, "C to 1 Mo": 3, "C to 1 Mo and 1 Si": 2, "C to 2 Si; O to 1 Si": 1, "C to 1 Si": 1}, "it_rebuilds_the_face": "It moves atoms of the slab by up to about 1.7 Å."}, "known_errors": ["Against 9 binding energies of H, O and small molecules on Ru, Rh and Ir, derived from measurements, the mean absolute error was 0.33 eV (29% of the mean size) in rev-vdW-DF2, 0.49 (43%) in r²SCAN+rVV10, 0.33 (29%) in optB88-vdW and 0.29 (25%) in RPBE. In rev-vdW-DF2, all of them were too strong. RPBE's error is mostly that of NH₃ and two alkanes, which it binds too weakly or not at all. In rev-vdW-DF2, 7 differences between them of over 0.2 eV (0.61 on average) were 25% off, and 100% had the right sign. So rev-vdW-DF2 missed our pass mark (0.2 eV and 25%, with differences under 50% off and 85% right in sign). Trends between faces are barely tested. No measured case had a halogen, a precursor or a large ligand, or was on Mo or a compound.", "That check is of clean faces. Among spectators only two values were checked, water's binding among O on Ru and CO's barrier to burning among O on Rh (with 0.44 of a layer, against the measured 0.5), and the mean absolute error was 0.18 eV (20% of the mean size) in rev-vdW-DF2, 0.33 (37%) in r²SCAN+rVV10, 0.18 (21%) in optB88-vdW and 0.27 (30%) in RPBE. These are too few for a pass.", "A lower arrangement may exist. A fragment that is no step's reactant has seldom had such a start.", "Of 161 random states and tops on covered faces, a search twice as long from another seed found one lower by over 0.1 eV for 29 (18%), by 1.12 eV at most, and only a higher one for 25. It found one for 1 of the 2 that had none.", "In 14 random cases with no spin in the narrower cells, VASP's r²SCAN+rVV10 gave the saddles' heights over their two ends within 0.008 eV of this program's on average (1.0% of their mean size), and 0.04 eV at worst."], "search": "The learned potential PET-MAD relaxed 124 starts, and then 64 changes to the lowest. Some were set aside, as two spectators came within bonding distance (19 starts); it bonded to a spectator (15 starts); a spectator rose out of contact with the slab (5 starts); one of the slab's atoms left its site (1 start). Another learned potential relaxed the lowest again. DFT relaxed 4 of the proposed structures.", "reaction": "H2O(g) → O* + H2(g)", "its_energy_eV": {"covered": {"r²SCAN+rVV10": -0.99, "optB88-vdW": -1.04, "RPBE": -0.41, "signs": "agree"}, "clean": {"rev-vdW-DF2": -0.89, "r²SCAN+rVV10": -0.9, "optB88-vdW": -1.02, "RPBE": -0.46}}, "rise_from_the_clean_face_eV": {"r²SCAN+rVV10": -0.09, "optB88-vdW": -0.02, "RPBE": 0.05, "signs": "differ, but only by RPBE's"}, "in_rev-vdW-DF2": {"bonded": "O to 2 Si", "bonded_on_the_clean_face": "O to 1 Mo and 2 Si", "bonds_to_the_slab_Å": {"O1–Si(s)": [1.7, 1.73]}, "bader_charge_e": -1.59, "work_function_eV": {"the_layer_alone": 6.0, "with_it": 5.76}, "wavenumbers_cm-1": "243 536 592", "to_the_nearest_spectators_Å": ["O1–C(l) 2.39", "O1–C(l) 2.94", "O1–C(l) 3.05"], "structure_Å": "O1 0.00 0.00 0.20; Si(s) -1.15 -0.42 -0.98; Si(s) 1.26 -1.01 -0.41; C(l) -0.84 1.92 1.34; C(l) 2.90 0.43 0.38; C(l) -0.76 -2.96 0.23"}, "doubts": ["Some of these results are doubtful; see the notes after them."], "notes_on_the_results": {"doubts": ["O*, with the layer, moves an atom of the slab by about 1.71 Å, so it doesn't simply lie on the face as that was cut.", "In rev-vdW-DF2 1 of 4 starts of O* didn't stay as they were. The lowest of those bonded to a spectator, or changed or pushed off one, 0.41 eV below the given state, which may be short-lived."]}, "run_times": ["a search for a fragment's layers with the learned potential PET-MAD (128 atoms): 5,764 s on 16 vCPUs (AMD EPYC).", "anneals by molecular dynamics, and relaxations with a learned potential, and not DFT (108 atoms): 107 s on one shared H100.", "relaxations with a learned potential, and not DFT, 2 runs (108 to 109 atoms): 2 to 3 s each on one shared H100.", "rev-vdW-DF2 relaxation of a slab in our DFT code, 9 runs (108 to 109 atoms): 135 to 242 s each on 16 vCPUs (AMD EPYC, Intel Xeon).", "rev-vdW-DF2 single point on a slab in our DFT code, with a search for lower electronic states, 3 runs (108 to 109 atoms): 59 to 330 s each on 16 vCPUs (AMD EPYC, Intel Xeon).", "a search for a fragment's poses with the learned potential PET-MAD (85 atoms): 87 s on 16 vCPUs (AMD EPYC).", "a search for a fragment's poses among spectators with the learned potential PET-MAD (109 atoms): 1,736 s on 16 vCPUs (Intel Xeon).", "r²SCAN+rVV10 single point on a slab in our DFT code, with a search for lower electronic states, 2 runs (108 to 109 atoms): 111 to 187 s each on 16 vCPUs (AMD EPYC).", "optB88-vdW single point on a slab in our DFT code, with a search for lower electronic states, 2 runs (108 to 109 atoms): 39 to 57 s each on 16 vCPUs (AMD EPYC).", "RPBE single point on a slab in our DFT code, with a search for lower electronic states, 2 runs (108 to 109 atoms): 32 to 50 s each on 16 vCPUs (AMD EPYC).", "rev-vdW-DF2 force constants of an adsorbate by finite differences in our DFT code (109 atoms): 137 s on 16 vCPUs (Intel Xeon)."]}